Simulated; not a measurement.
{"formula": "Sr2CaWO6", "space_group": "Fm-3m", "property": "Seebeck coefficient against doping and temperature", "of": {"carriers": "electrons"}, "method": {"name": "Boltzmann equation at a constant relaxation time, on HSE06's bands with spin–orbit coupling, as our own script fitted them to its levels and r²SCAN's", "program": "The DFT code and BoltzTraP2 26.3.1", "known_error": "In our only tests with gaps over 1 eV in r²SCAN, on three oxides and TiCoSb, whose gaps reach 2.2 eV, it fell short of all 14 measured coefficients, typically by a third."}, "notes": ["BoltzTraP2 interpolated the bands from 76 k-points that symmetry leaves distinct, and misses further points near the edges by about 1 meV.", "Each mass is that of one parabolic band with as many electrons and the same conductivity or Seebeck coefficient.", "While one sign of carrier conducts, the coefficient depends on how the relaxation time changes with energy, and not on its length. The second set of values has scattering in proportion to the density of states, which in doped crystals missed measurements by more, nearly always falling short, and sometimes had the wrong sign.", "Doping only moves the Fermi level in the static crystal's bands, which is crude at 10²¹ per cm³. Phonon drag and polarons are left out, and whether the crystal can be so doped or so heated isn't calculated.", "The remaining notes are on the crystal's structure and ground state.", "In a wide-gap oxide of Ti, V, Nb, Ta, Mo or W, the gap in r²SCAN is typically 0 to 15% below the measured edge of absorption, by our tests."], "caution": "Some of these results are doubtful; see the notes after them.", "structure": {"cell": {"a": 8.262}, "sites": [["Sr", "8c", 0.25, 0.25, 0.25], ["Ca", "4a", 0, 0, 0], ["W", "4b", 0.5, 0.5, 0.5], ["O", "24e", 0.2687, 0, 0]], "relaxed_in": "r²SCAN", "starting_structure": "a calculated one from the Materials Project"}, "values": {"net_doping_per_cm3": [1e+18, 1e+19, 1e+20, 1e+21], "seebeck_coefficient_microvolt_per_K": {"300 K": [-652, -454, -262, -99], "600 K": [-738, -540, -342, -153], "900 K": [-777, -578, -380, -185]}, "seebeck_coefficient_with_scattering_by_density_of_states_microvolt_per_K": {"300 K": [-583, -386, -198, -76], "600 K": [-692, -494, -299, -130], "900 K": [-744, -546, -349, -162]}, "conductivity_over_relaxation_time_1e18_per_ohm_m_s": {"300 K": [0.031, 0.31, 3.0, 28], "600 K": [0.028, 0.28, 2.8, 26], "900 K": [0.025, 0.25, 2.5, 24]}, "fermi_level_above_the_conduction_band_bottom_eV": {"300 K": [-0.13, -0.07, 0.0, 0.1], "600 K": [-0.32, -0.2, -0.08, 0.07], "900 K": [-0.52, -0.35, -0.17, 0.04]}, "conductivity_mass_in_electron_masses": {"300 K": [0.92, 0.92, 0.93, 1.0], "600 K": [1.0, 1.0, 1.0, 1.1], "900 K": [1.1, 1.1, 1.1, 1.2]}, "seebeck_mass_in_electron_masses": {"300 K": [3.4, 3.4, 3.5, 3.6], "600 K": [3.3, 3.3, 3.3, 3.2], "900 K": [3.0, 3.0, 3.0, 2.8]}, "highest_power_factor_over_relaxation_time_1e10_W_per_m_K2_s": {"300 K": 30, "600 K": 61, "900 K": 81}, "doping_at_that_power_factor_per_cm3": {"300 K": 5e+20, "600 K": 8e+20, "900 K": 1e+21}, "seebeck_coefficient_at_that_power_factor_microvolt_per_K": {"300 K": -141, "600 K": -168, "900 K": -185}, "gap_of_these_bands_eV": 4.26}, "ground_state": {"method": "r²SCAN", "program": "dft", "energy_above_hull_meV_per_atom": 68, "magnetic_order": "none"}, "notes_on_the_results": {"notes": ["The bands are r²SCAN's, corrected by a fit to HSE06's own levels at 52 k-points. Near the edges the fit misses a point that is left out of it by about 2 meV, on average.", "The bands have a gap of 4.26 eV, against a gap of 3.25 eV in r²SCAN with spin–orbit coupling.", "Within 0.3 eV of their bottom, the conduction bands have minima at X (3 valleys) and at Γ (one valley, shared by 2 bands, 0.06 eV higher). Valleys with a barrier of under 15 meV between them count as one.", "The highest power factor is sought among the dopings of 10¹⁷ to 10²¹ per cm³ that give the coefficient the carriers' own sign, and leave the Fermi level within 0.5 eV of the gap. At 900 K it is still rising at one of those limits.", "The remaining notes are on the crystal's structure and ground state.", "The crystal lies 68 meV per atom above another structure of this formula, a measured one (COD 2104688) in space group P2_1/c."]}, "run_times": {"this_property": ["r²SCAN+SOC single point with band energies, 4 runs (10 atoms, 4×4×4 k-mesh): from 9 s (bands at 6 k-points) to 15 s (bands at 11 k-points) on 4 vCPUs (AMD EPYC), summing to 49 s.", "r²SCAN+SOC single point with band energies (10 atoms, 4×4×4 k-mesh, bands at 63 k-points): 12 s on 16 vCPUs (AMD EPYC).", "Gaussian-process model of a hybrid's correction to the bands, 3 runs: 1 to 2 s each on 4 vCPUs (AMD EPYC), summing to 5 s.", "HSE06+SOC single point with band energies, 2 runs (10 atoms, 3×3×3 k-mesh, light settings): 39 s (bands at 20 k-points) and 50 s (bands at 28 k-points) on 16 vCPUs (AMD EPYC).", "BoltzTraP2, band interpolation and Boltzmann transport (10 atoms, 12 bands, 76 irreducible k-points): 7 s on 4 vCPUs (AMD EPYC).", "BoltzTraP2, band interpolation and search for valleys (10 atoms, 12 bands, 76 irreducible k-points): 3 s on 4 vCPUs (Intel Xeon).", "Together these used 31 vCPU-minutes."]}}